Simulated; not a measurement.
{"formula": "La2Ge3Si", "space_group": "Imm2", "property": "optical response and colour of a metal", "method": {"name": "r²SCAN", "program": "dft", "known_error": "In our tests on 21 metals, its reflectance near 633 nm missed the measured one by 4 percentage points in the median, but by 19 to 28 in copper, TiN and AuAl₂, and in an earlier test by 38 in VN."}, "notes": ["The spectrum is that of independent particles, without local fields or spin–orbit coupling. The free electrons' damping isn't calculated, but taken as 0.1 eV. The transitions between bands are smeared by 0.1 eV, and their lifetimes, which would smooth peaks and dips, are left out.", "A reflectance is a flat surface's at normal incidence, and the colour is that of its mirror reflection in daylight. They and ε are means over polarisations. The film is free-standing and has that mean ε, and the sunlight is AM1.5G. The sphere is far smaller than the wavelength, and a value for a range is a mean over photon energy.", "r²SCAN misplaces the f levels of La, so the transitions from or to them are unreliable.", "The lowest plasmon is taken as the first energy at which ε₁ rises through zero with an ε₂ under 2, or under 5 if that zero is sharp. The strongest peak of energy loss can lie far higher. Over 8 eV ε₁ often grazes zero, so the plasmon can be many eV wide, and another zero could have counted. Its energy hasn't been tested against measurement."], "values": {"unscreened_plasma_energy_of_free_electrons_eV": 4.49, "least_unscreened_plasma_energy_over_polarisations_eV": 4.13, "polarisation_of_plasmon_and_onset": "along c", "lowest_plasmon_eV": 13.93, "interband_onset_eV": null, "reflectance_percent": {"450 nm": 50, "550 nm": 55, "633 nm": 59, "650 nm": 59}, "permittivity_at_633_nm": {"ε1": -7.1, "ε2": 19}, "interband_ε2": {"0.5 eV": 80, "0.75 eV": 47, "1 eV": 38, "1.25 eV": 35, "1.5 eV": 28, "2 eV": 18, "3 eV": 12, "5 eV": 10}, "plasmonic_quality_−ε1/ε2_at_633_nm": 0.37, "colour_CIELAB": {"L*": 79, "a*": 3, "b*": 6, "C*": 6}, "sunlight_absorbed_by_an_opaque_piece_percent": 38, "daylight_through_a_10_nm_film_percent": 29, "width_of_hyperbolic_range_eV": 0.0, "absorption_of_a_small_sphere_in_water_um2_per_um3": {"400 to 700 nm": 18, "700 to 1350 nm": 4.7}, "mean_interband_ε2_from_800_to_2500_nm": 42}, "structure": {"cell": {"a": 4.319, "b": 4.33, "c": 15.114}, "sites": [["La", "2a", 0, 0, 0], ["La", "2b", 0, 0.5, 0.2507], ["Ge", "2a", 0, 0, 0.4126], ["Ge", "2a", 0, 0, 0.5827], ["Ge", "2b", 0, 0.5, 0.673], ["Si", "2b", 0, 0.5, 0.8342]], "relaxed_in": "r²SCAN", "starting_structure": "a calculated one from the Open Quantum Materials Database"}, "ground_state": {"method": "r²SCAN", "program": "dft", "energy_above_hull_meV_per_atom": 30, "magnetic_order": "none"}, "notes_on_the_results": {"notes": ["The free electrons' plasma energy is 4.49 eV (4.3 along a, 4.1 along b and 5.0 along c). The plasmon is given for light polarised along c, where the crystal conducts best. That polarisation's ε₁ first rises through zero at 4.45 eV, but with an ε₂ of 9.6 that is too damped to count as a plasmon. The lowest zero that is sharp, or has little loss, is the plasmon at 13.93 eV.", "For light polarised along c, the ε₂ of the transitions between bands is already over 1 at 0.3 eV, the lowest energy that is looked at, so no onset is given. A clear window, in which it stays under 1 just above the plasmon, is looked for only where the plasmon lies under 5 eV.", "At 633 nm, by axis, ε is −4.7 + 14i along a, −1.4 + 16i along b and −15 + 27i along c. Depending on the polarisation, it reflects 56% along a, 52% along b and 70% along c, a contrast of 18 points.", "The absorption of a small sphere of it in water has no strong, clear peak between 0.5 and 5 eV, but rises to 53 μm² per μm³ by 5 eV. The sphere's plasmon needs ε₁ near −3.5 and a small ε₂.", "From 2.20 eV to 3.68 eV, ε₁ is negative for one polarisation and positive for another, and that is the widest of several such stretches. But to count as hyperbolic it has to be larger in size than ε₂ in both, and no such range is 0.05 eV wide. Within that stretch it comes nearest at 2.60 eV, where ε is 0.64 + 13i along a, 2.1 + 14i along b and −5.5 + 12i along c."]}, "run_times": {"this_property": ["r²SCAN single point with independent-particle optics (6 atoms, 392 k-points, 196-point k-mesh for the optics, 99 bands, k·p interpolation between the k-points): 70 s on 4 vCPUs (AMD EPYC)."]}}